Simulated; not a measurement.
{"formula": "NaV3Cl8", "space_group": "R-3m", "property": "band gap", "method": {"name": "HSE06, without phonons or spin–orbit coupling", "program": "dft", "known_error": "In our tests HSE06 and r²SCAN disagreed on which magnets are half-metals, as on Co₂MnSi and Co₂FeSi, and we have no test of one spin's gap against measurement."}, "notes": ["HSE06 exaggerates a metal's splitting of the spins, and can make a half-metal of one that really has no such gap, or no moments.", "The calculation keeps the crystal's symmetry, so it could miss a gap that needs orbitals or charges to order, or atoms to pair.", "The remaining notes are on the crystal's structure and ground state.", "r²SCAN+U+rVV10 can choose the wrong magnetic order, or give one to a crystal that really has none."], "caution": "The crystal's structure or ground state is in some doubt; see the notes after the results.", "values": {"band_gap_eV": 0.0, "gap_of_one_spin_eV": 5.87, "sizes_of_the_largest_moments_within_atomic_spheres_μB": {"V": 2.29}}, "structure": {"cell": {"a": 7.345, "c": 17.17}, "sites": [["Na", "3a", 0, 0, 0], ["V", "9e", 0.5, 0, 0], ["Cl", "6c", 0, 0, 0.2533], ["Cl", "18h", 0.1541, 0.8459, 0.5888]], "relaxed_in": "r²SCAN+U+rVV10 (U = 1 eV on V)", "starting_structure": "a calculated one from the Alexandria database"}, "ground_state": {"method": "r²SCAN+U+rVV10", "program": "dft", "energy_above_hull_meV_per_atom": 17, "band_gap_eV": 0.0, "magnetic_order": "ferromagnetic", "kind_of_order_is_decided_in_this_method": false}, "notes_on_the_results": {"notes": ["The bands touch, cross or nearly do, so any gap is under 0.05 eV.", "The band edges aren't followed once the gap has closed, so how far the bands overlap or have crossed is unknown.", "It is a half-metal in HSE06: the minority spin has a gap of 5.87 eV, with the Fermi level about 2.7 eV above the gap's lower edge.", "In r²SCAN+U+rVV10 it is a half-metal too.", "The remaining notes are on the crystal's structure and ground state.", "The crystal's relaxation began in space group C2/m with 12 atoms in the primitive cell, and ended within 0.03 Å of the higher symmetry of space group R-3m.", "The magnetic order is undecided, since the lowest states are too close to rank with confidence.", "The ground state's Fermi level lies about 0.2 eV below a gap of about 2.3 eV, with 1 hole between them for every 12 atoms.", "The crystal comes out as a metal with its U, which suits insulators: a U favours moments, and an order of charges or orbitals that would open a gap can be missed."]}, "run_times": {"this_property": ["HSE06 single point with band energies, 2 runs (12 atoms, 60 k-points, bands at 10 k-points, spin-polarised): 76 s to 2.2 min each on 16 vCPUs (Intel Xeon).", "PBEsol+U single point, 2 runs (12 atoms, 2×2×2 k-mesh, spin-polarised): 8 to 10 s each on 4 vCPUs (Intel Xeon).", "PBEsol+U search for the lowest filling of the orbitals (12 atoms, 2×2×2 k-mesh, spin-polarised, light settings): 55 s on 4 vCPUs (Intel Xeon).", "Together these used 60 vCPU-minutes."]}}